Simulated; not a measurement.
{"formula": "Mg3Al2Si3O12", "space_group": "Ia-3d", "property": "the elastic constants, and the bulk, shear and Young's moduli", "method": {"name": "small strains, starting from the crystal as relaxed in r²SCAN+rVV10", "program": "our DFT code", "run_in": "r²SCAN+rVV10", "as_run": ["Our DFT code strained the relaxed crystal, in r²SCAN+rVV10."], "in_general": "The cell is strained slightly along each independent direction, its atoms are relaxed, and the elastic constants are read from the stresses, in the ground state's own method and magnetic order. The moduli are Hill's means for a dense polycrystal at 0 K. They say how a perfect crystal gives at first, and nothing of when it yields or breaks. Our DFT code, VASP or ABINIT gives the forces and stresses, and our own scripts fit the constants to them. Outside our DFT code they also relax the atoms, and they correct VASP's stress for its cutoff."}, "notes": ["Our DFT code strained the relaxed crystal, in r²SCAN+rVV10."], "structure": {"cell": {"a": 11.423}, "sites": [["Mg", "24c", 0.125, 0, 0.25], ["Al", "16a", 0, 0, 0], ["Si", "24d", 0.375, 0, 0.25], ["O", "96h", 0.0329, 0.5511, 0.3468]], "relaxed_in": "r²SCAN+rVV10", "starting_structure": "a measured one from the Crystallography Open Database"}, "values": {"bulk_modulus_in_GPa": 179, "shear_modulus_in_GPa": 96, "Young's_modulus_in_GPa": 245}, "notes_on_the_results": {"notes": ["Elastic constants in GPa (atoms relaxed under strains of about 1%): C₁₁ = 309, C₁₂ = 114, C₄₄ = 95.6.", "A polycrystal, by Hill's mean: bulk modulus 179 GPa, shear modulus 96.2 GPa, Young's modulus 245 GPa, Poisson's ratio 0.27."]}, "run_times": {"this_calculation": ["Our DFT code, r²SCAN+rVV10 relaxation in a fixed cell for the elastic constants, 3 runs (80 atoms, 3×3×3 k-mesh): from 12 s (1 step) to 47 s (5 steps) on 16 vCPUs, summing to 91 s."]}}